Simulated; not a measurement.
{"formula": "Zr3Cu4Ge2", "space_group": "P-62m", "property": "optical response and colour of a metal", "method": {"name": "r²SCAN", "program": "dft", "known_error": "In our tests on 21 metals, its reflectance near 633 nm missed the measured one by 4 percentage points in the median, but by 19 to 28 in copper, TiN and AuAl₂, and in an earlier test by 38 in VN."}, "notes": ["The spectrum is that of independent particles, without local fields or spin–orbit coupling. The free electrons' damping isn't calculated, but taken as 0.1 eV. The transitions between bands are smeared by 0.1 eV, and their lifetimes, which would smooth peaks and dips, are left out.", "A reflectance is a flat surface's at normal incidence, and the colour is that of its mirror reflection in daylight. They and ε are means over polarisations. The film is free-standing and has that mean ε, and the sunlight is AM1.5G. The sphere is far smaller than the wavelength, and a value for a range is a mean over photon energy. The dip is the lowest clear local minimum from 390 to 750 nm, and its place is only rough.", "r²SCAN puts the filled d bands of Cu too high, so any transitions from them begin too low, in a true metal by some tenths of an eV.", "The lowest plasmon is taken as the first energy at which ε₁ rises through zero with an ε₂ under 2, or under 5 if that zero is sharp. The strongest peak of energy loss can lie far higher. Over 8 eV ε₁ often grazes zero, so the plasmon can be many eV wide, and another zero could have counted. Its energy hasn't been tested against measurement."], "structure": {"cell": {"a": 6.404, "c": 4.007}, "sites": [["Zr", "3f", 0.4082, 0, 0], ["Cu", "1a", 0, 0, 0], ["Cu", "3g", 0.7617, 0, 0.5], ["Ge", "2d", "1/3", "2/3", 0.5]], "relaxed_in": "r²SCAN", "starting_structure": "a calculated one from the Materials Project"}, "values": {"unscreened_plasma_energy_of_free_electrons_eV": 2.08, "least_unscreened_plasma_energy_over_polarisations_eV": 2.01, "polarisation_of_plasmon_and_onset": "none, as they are those of the mean ε", "lowest_plasmon_eV": 16.61, "interband_onset_eV": null, "reflectance_percent": {"450 nm": 50, "550 nm": 50, "633 nm": 52, "650 nm": 52}, "permittivity_at_633_nm": {"ε1": 7.4, "ε2": 23}, "dip_in_reflectance": {"wavelength_nm": 560, "reflectance_percent": 50}, "interband_ε2": {"0.5 eV": 42, "0.75 eV": 28, "1 eV": 27, "1.25 eV": 24, "1.5 eV": 23, "2 eV": 22, "3 eV": 13, "5 eV": 11}, "colour_CIELAB": {"L*": 77, "a*": -1, "b*": 0, "C*": 1}, "sunlight_absorbed_by_an_opaque_piece_percent": 48, "daylight_through_a_10_nm_film_percent": 20, "width_of_hyperbolic_range_eV": 0.0, "absorption_of_a_small_sphere_in_water_um2_per_um3": {"400 to 700 nm": 13, "700 to 1350 nm": 4.7}, "mean_interband_ε2_from_800_to_2500_nm": 28}, "ground_state": {"method": "r²SCAN", "program": "dft", "energy_above_hull_meV_per_atom": 0, "magnetic_order": "none"}, "notes_on_the_results": {"notes": ["The free electrons' plasma energy is 2.08 eV (2.0 across c and 2.2 along c). The mean ε₁ first rises through zero at 0.36 eV, but with an ε₂ of 52 that is too damped to count as a plasmon. The lowest zero that is sharp, or has little loss, is the plasmon at 16.61 eV.", "The mean ε₂ of the transitions between bands is already over 1 at 0.3 eV, the lowest energy that is looked at, so no onset is given. A clear window, in which it stays under 1 just above the plasmon, is looked for only where the plasmon lies under 5 eV.", "At 633 nm, depending on the polarisation, it reflects 54% across c and 48% along c, a contrast of 5 points by the unrounded values.", "The absorption of a small sphere of it in water has no strong, clear peak between 0.5 and 5 eV, but rises to 44 μm² per μm³ by 5 eV. The sphere's plasmon needs ε₁ near −3.5 and a small ε₂.", "From 2.48 eV to 3.45 eV, ε₁ is negative for one polarisation and positive for another, and that is the widest of several such stretches. But to count as hyperbolic it has to be larger in size than ε₂ in both, and no such range is 0.05 eV wide. Within that stretch it comes nearest at 3.00 eV, where ε is −2.8 + 15i across c and 4.6 + 11i along c."]}, "run_times": {"this_property": ["r²SCAN single point with independent-particle optics (9 atoms, 539 k-points, 59 empty bands): 85 min on 4 vCPUs (AMD EPYC)."]}}